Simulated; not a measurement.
{"formula": "Na2TiO2F", "space_group": "C2/m", "property": "band gap", "method": {"name": "HSE06, without phonons or spin–orbit coupling", "program": "dft", "known_error": "In our tests on seven magnetic oxides of Ti or V, HSE06's gap was 0.9 to 2.2 eV wider than the measured one."}, "notes": ["Whether the gap is direct is judged in the zone of the magnetic cell, which is twice as large as the crystal's primitive cell and folds its bands.", "HSE06 can hold up moments and open a false gap in a compound that is really a metal, as many with one d electron or a mixed valence are.", "The remaining notes are on the crystal's structure and ground state.", "r²SCAN+U can choose the wrong magnetic order, or give one to a crystal that really has none.", "A U can give moments to a compound with one d electron that really has none, as it does the metal SrVO₃, and VO₂, whose ions really pair.", "With a U, an order of the d orbitals can distort a crystal far more than it really does."], "structure": {"cell": {"a": 5.364, "b": 3.148, "c": 16.038, "beta": 90.3}, "sites": [["Na", "2a", 0, 0, 0], ["Na", "2c", 0, 0, 0.5], ["Na", "4i", 0.328, 0, 0.3297], ["Ti", "4i", 0.3361, 0, 0.8351], ["O", "4i", 0.0106, 0, 0.7694], ["O", "4i", 0.3383, 0, 0.0992], ["F", "4i", 0.3361, 0, 0.5851]], "relaxed_in": "r²SCAN+U (U = 1.4 eV on Ti)", "starting_structure": "a calculated one, made by putting other elements into a structure from the Materials Project or the Crystallography Open Database and relaxing it with the learned potential PET-OMat"}, "values": {"band_gap_eV": 2.38, "gap_type": "indirect", "least_direct_gap_eV": 2.49, "sizes_of_the_largest_moments_within_atomic_spheres_μB": {"Ti": 0.69}}, "ground_state": {"method": "r²SCAN+U", "program": "dft", "energy_above_hull_meV_per_atom": 5, "band_gap_eV": 1.54, "magnetic_order": "antiferromagnetic"}, "notes_on_the_results": {"notes": ["The remaining notes are on the crystal's structure and ground state.", "The crystal's relaxation began in space group P-3m1 with 12 atoms in the primitive cell, and didn't keep that symmetry.", "Against the structure on which the magnetic orders were first compared, the lowest one's relaxation shifts atoms by up to 0.06 Å."]}, "run_times": {"this_property": ["HSE06 single point with band energies (24 atoms, 30 k-points, bands at 9 k-points, spin-polarised): 54 s on 16 vCPUs (Intel Xeon)."]}}